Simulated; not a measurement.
{"material": "BiTeI on Mo₀.₇₅W₀.₂₅S₂", "family": "stacked monolayers of unlike semiconductors", "design": {"first": "Mo0.75W0.25S2", "second": "BiTeI"}, "what": "The band offsets of one monolayer on another. The barrier for an electron is the second sheet's conduction edge less the first's, and for a hole the first's valence edge less the second's. Where a sheet's two faces are of different elements, the one named last faces the other sheet. A polar sheet's free structure may be given either way up. No sheet's stability was tested. Structures are Cartesian, in Å.", "method": "The programs are VASP 6.6.1 (our patched build r9) and our DFT code, both without spin polarisation. Each free sheet is relaxed in r²SCAN+rVV10 in VASP, within its structure type, after a rough relaxation in PBEsol. Its band edges against the vacuum are from HSE06 in VASP, plus a shift by spin–orbit coupling. Its r²SCAN edges, which are given for comparison, are also VASP's, without the coupling. For Mo₀.₇₅W₀.₂₅S₂, the spin–orbit shift is from r²SCAN in VASP. For BiTeI, the spin–orbit shift is the difference between HSE06's bands with and without the coupling, in our DFT code. That sheet's bands are then interpolated onto a finer k-mesh, with the help of r²SCAN's bands with the coupling, also from our DFT code. The rise in the vacuum level across BiTeI is from HSE06 in VASP, plus what the coupling adds to it in our DFT code's HSE06. A slightly strained common cell gives the spacing, the binding and the dipole that joining makes, which is added to the offsets. The stack is relaxed in r²SCAN+rVV10 in VASP, with no dipole correction. Its binding and dipole are from single points in r²SCAN+rVV10 in our DFT code, with a dipole correction and without spin–orbit coupling. The common cell stands for a twisted or incommensurate stack, on which the spacing and binding depend. The sheets' mixing of states and screening of each other are left out, as are excitons, and an alloy is one ordered cell. The check against measurements used only VASP, with spin–orbit shifts from r²SCAN, so the steps in our DFT code are untested against measurement.", "check_against_measurements": {"summary": "No barrier for electrons was scored against a measurement in this family. Five between dichalcogenides of Mo, W or Pt were missed by 0.07 eV on average (Baranowski 2017, Li 2021, Catanzaro 2023, Zhao 2024, Zhang 2025). The one that was found for another sheet, from MoS₂ into BN, is converted from two measurements for holes that disagree (Xing 2020, Huberich 2026), and the calculation is 1.3 eV under their mean. The barrier for holes failed its check, mostly through doubtful measurements that it missed by up to 2.8 eV, as from WSe₂ into SnS₂ (Zribi 2019). It was 0.4 to 0.5 eV too small into BN from three dichalcogenides (Ulstrup 2019, Sushko 2020, Magorrian 2022), and 0.4 too large from MoSe₂ into PbI₂ (Xiao 2020). From WS₂ into GaS it is 0.97 eV, against 0.58 for stoichiometric GaS and 0.92 for a sulphur-poor film (Lu 2021). The least change below is a guess from those misses. No binding energy was checked.", "properties": {"barrier for electrons": {"bar": "unchecked", "least_change_taken_as_resolved": "0.6 eV"}}, "failed": {"barrier for holes": "an error in a change of 1.12 eV, against a bar of 0.35 and 1.07 for predicting no change, mostly through three doubtful measurements among nine"}}, "caution": "Some of these results are doubtful; see the notes after them.", "first": {"name": "Mo0.75W0.25S2", "formula": "Mo3WS8", "structure_type": "trigonal prisms, with the metals ordered in a 2×2 cell", "edges_against_the_facing_vacuum_eV": {"r2SCAN": {"valence": -6.063, "conduction": -4.268}, "HSE06": {"valence": -6.303, "conduction": -4.122}, "HSE06_with_spin_orbit_shift": {"valence": -6.196, "conduction": -4.132}}, "edges_in_this_cell's_zone": ["K", "K"], "gap_eV": 2.064, "least_direct_gap_eV": 2.064, "vacuum_rise_from_far_to_facing_side_eV": 0.0, "before_relaxing": {"symbols": ["S", "Mo", "S", "S", "Mo", "S", "S", "Mo", "S", "S", "W", "S"], "cell": [[6.3142, 0.0, 0.0], [-3.1571, 5.468258, 0.0], [0.0, 0.0, 17.153204]], "positions": [[-0.0, 1.822753, 7.0], [0.0, 0.0, 8.576602], [-0.0, 1.822753, 10.153204], [-1.57855, 4.556881, 7.0], [-1.57855, 2.734129, 8.576602], [-1.57855, 4.556881, 10.153204], [3.1571, 1.822753, 7.0], [3.1571, 0.0, 8.576602], [3.1571, 1.822753, 10.153204], [1.57855, 4.556881, 7.0], [1.57855, 2.734129, 8.576602], [1.57855, 4.556881, 10.153204]]}, "relaxed": {"symbols": ["S", "Mo", "S", "S", "Mo", "S", "S", "Mo", "S", "S", "W", "S"], "cell": [[6.349669, 0.0, 0.0], [-3.174834, 5.498974, 0.0], [0.0, 0.0, 17.115936]], "positions": [[0.002438, 1.834399, 7.001207], [-3.170105, 5.496244, 8.557968], [0.002438, 1.834399, 10.114729], [-1.587417, 4.582479, 7.0], [-1.587417, 2.754948, 8.557968], [-1.587417, 4.582479, 10.115936], [3.172396, 1.834399, 7.001207], [-0.00473, 5.496244, 8.557968], [3.172396, 1.834399, 10.114729], [1.587417, 4.579663, 7.001207], [1.587417, 2.749487, 8.557968], [1.587417, 4.579663, 10.114729]]}}, "second": {"name": "BiTeI", "formula": "BiTeI", "structure_type": "octahedra, like CdI₂", "edges_against_the_facing_vacuum_eV": {"r2SCAN": {"valence": -6.195, "conduction": -4.311}, "HSE06": {"valence": -6.44, "conduction": -4.316}, "HSE06_with_spin_orbit_shift": {"valence": -6.296, "conduction": -5.323}}, "edges_in_this_cell's_zone": ["0.24 Å⁻¹ from Γ", "0.07 Å⁻¹ from Γ"], "gap_eV": 0.974, "least_direct_gap_eV": 1.144, "vacuum_rise_from_far_to_facing_side_eV": 0.572, "before_relaxing": {"symbols": ["I", "Bi", "Te"], "cell": [[4.3043, 0.0, 0.0], [-2.15215, 3.727633, 0.0], [0.0, 0.0, 17.378938]], "positions": [[0.0, 2.485089, 7.0], [0.0, 0.0, 8.698362], [2.15215, 1.242544, 10.378938]]}, "relaxed": {"symbols": ["I", "Bi", "Te"], "cell": [[4.355657, 0.0, 0.0], [-2.177829, 3.77211, 0.0], [0.0, 0.0, 17.788384]], "positions": [[-0.0, 2.51474, 7.0], [-0.0, 0.0, 9.077752], [2.177829, 1.25737, 10.788384]]}}, "alignment": "type II, with electrons in BiTeI and holes in Mo₀.₇₅W₀.₂₅S₂, 0.82 eV apart", "barriers_from_first_into_second_eV": {"electron": -1.242, "hole": 0.152}, "stack": {"principal_strains": [[0.0146, 0.0146], [-0.014, -0.014]], "spacing_A": 3.532, "rigid_binding_meV_per_A2": 13.4, "rise_of_second_sheet_by_the_dipole_eV": -0.051, "before_relaxing": {"symbols": ["S", "Mo", "S", "S", "Mo", "S", "S", "Mo", "S", "S", "W", "S", "S", "Mo", "S", "S", "Mo", "S", "S", "Mo", "S", "S", "W", "S", "S", "Mo", "S", "S", "Mo", "S", "S", "Mo", "S", "S", "W", "S", "S", "Mo", "S", "S", "Mo", "S", "S", "Mo", "S", "S", "W", "S", "I", "Bi", "Te", "I", "Bi", "Te", "I", "Bi", "Te", "I", "Bi", "Te", "I", "Bi", "Te", "I", "Bi", "Te", "I", "Bi", "Te", "I", "Bi", "Te", "I", "Bi", "Te"], "cell": [[12.884467, 0.0, 0.0], [-6.442233, 11.158274, 0.0], [0.0, 0.0, 24.44132]], "positions": [[0.002473, 1.86114, 7.001207], [-3.216319, 5.576367, 8.557968], [0.002473, 1.86114, 10.114729], [-1.610558, 4.649281, 7.0], [-1.610558, 2.795109, 8.557968], [-1.610558, 4.649281, 10.115936], [3.218643, 1.86114, 7.001207], [-0.004799, 5.576367, 8.557968], [3.218643, 1.86114, 10.114729], [1.610558, 4.646424, 7.001207], [1.610558, 2.789568, 8.557968], [1.610558, 4.646424, 10.114729], [-3.218643, 7.440277, 7.001207], [-6.437435, 11.155504, 8.557968], [-3.218643, 7.440277, 10.114729], [-4.831675, 10.228418, 7.0], [-4.831675, 8.374246, 8.557968], [-4.831675, 10.228418, 10.115936], [-0.002474, 7.440277, 7.001207], [-3.225916, 11.155504, 8.557968], [-0.002474, 7.440277, 10.114729], [-1.610559, 10.225561, 7.001207], [-1.610559, 8.368705, 8.557968], [-1.610559, 10.225561, 10.114729], [6.444707, 1.86114, 7.001207], [3.225915, 5.576367, 8.557968], [6.444707, 1.86114, 10.114729], [4.831675, 4.649281, 7.0], [4.831675, 2.795109, 8.557968], [4.831675, 4.649281, 10.115936], [9.660876, 1.86114, 7.001207], [6.437434, 5.576367, 8.557968], [9.660876, 1.86114, 10.114729], [8.052791, 4.646424, 7.001207], [8.052791, 2.789568, 8.557968], [8.052791, 4.646424, 10.114729], [3.22359, 7.440277, 7.001207], [0.004798, 11.155504, 8.557968], [3.22359, 7.440277, 10.114729], [1.610558, 10.228418, 7.0], [1.610559, 8.374246, 8.557968], [1.610558, 10.228418, 10.115936], [6.439759, 7.440277, 7.001207], [3.216318, 11.155504, 8.557968], [6.439759, 7.440277, 10.114729], [4.831675, 10.225561, 7.001207], [4.831675, 8.368705, 8.557968], [4.831675, 10.225561, 10.114729], [-1.837411, 6.369041, 13.652936], [-3.984822, 7.608849, 15.730688], [8.899644, 5.129232, 17.44132], [2.457411, 6.369041, 13.652936], [0.31, 7.608849, 15.730688], [0.31, 5.129232, 17.44132], [6.752233, 6.369041, 13.652936], [4.604822, 7.608849, 15.730688], [4.604822, 5.129232, 17.44132], [0.31, 2.649616, 13.652936], [-1.837411, 3.889425, 15.730688], [11.047055, 1.409808, 17.44132], [4.604822, 2.649616, 13.652936], [2.457411, 3.889425, 15.730688], [2.457411, 1.409808, 17.44132], [8.899644, 2.649616, 13.652936], [6.752233, 3.889425, 15.730688], [6.752233, 1.409808, 17.44132], [-3.984822, 10.088465, 13.652936], [0.31, 0.17, 15.730688], [6.752233, 8.848657, 17.44132], [0.31, 10.088465, 13.652936], [4.604822, 0.17, 15.730688], [-1.837411, 8.848657, 17.44132], [4.604822, 10.088465, 13.652936], [8.899644, 0.17, 15.730688], [2.457411, 8.848657, 17.44132]]}, "relaxed": {"symbols": ["S", "Mo", "S", "S", "Mo", "S", "S", "Mo", "S", "S", "W", "S", "S", "Mo", "S", "S", "Mo", "S", "S", "Mo", "S", "S", "W", "S", "S", "Mo", "S", "S", "Mo", "S", "S", "Mo", "S", "S", "W", "S", "S", "Mo", "S", "S", "Mo", "S", "S", "Mo", "S", "S", "W", "S", "I", "Bi", "Te", "I", "Bi", "Te", "I", "Bi", "Te", "I", "Bi", "Te", "I", "Bi", "Te", "I", "Bi", "Te", "I", "Bi", "Te", "I", "Bi", "Te", "I", "Bi", "Te"], "cell": [[12.884467, 0.0, 0.0], [-6.442233, 11.158274, 0.0], [0.0, 0.0, 24.475979]], "positions": [[0.004535, 1.864975, 7.0044], [-3.215353, 5.575944, 8.55743], [0.000427, 1.855056, 10.083308], [-1.610774, 4.651787, 7.01047], [-1.611059, 2.795565, 8.548544], [-1.610588, 4.644436, 10.100113], [3.219541, 1.862577, 7.012037], [-0.005694, 5.5761, 8.557763], [3.211795, 1.858817, 10.099896], [1.610977, 4.64621, 7.014142], [1.610336, 2.789212, 8.553024], [1.61012, 4.642925, 10.100081], [-3.215393, 7.439696, 7.013041], [-6.436824, 11.155022, 8.537667], [-3.221479, 7.443316, 10.09864], [-4.828905, 10.227792, 7.00208], [-4.832156, 8.375374, 8.548274], [-4.838756, 10.229044, 10.084933], [-0.004139, 7.440271, 7.013404], [-3.227193, 11.155106, 8.552228], [-0.002028, 7.442285, 10.103103], [-1.609172, 10.223653, 7.0143], [-1.610418, 8.368599, 8.558237], [-1.612185, 10.224628, 10.100194], [6.445089, 1.862441, 7.016981], [3.226727, 5.576081, 8.556563], [6.448278, 1.860404, 10.102605], [4.831608, 4.648454, 7.014142], [4.830976, 2.795778, 8.560053], [4.831219, 4.651915, 10.105178], [9.657815, 1.864024, 7.007054], [6.436505, 5.576923, 8.55682], [9.664967, 1.856141, 10.092192], [8.052696, 4.645109, 7.016079], [8.053618, 2.789124, 8.55718], [8.053634, 4.645027, 10.101501], [3.222827, 7.438408, 7.009358], [0.006153, 11.154722, 8.556728], [3.228865, 7.446544, 10.091975], [1.60753, 10.227856, 7.006764], [1.610568, 8.375428, 8.553303], [1.61767, 10.229535, 10.094377], [6.439821, 7.438043, 7.007189], [3.215627, 11.155484, 8.543598], [6.436053, 7.449926, 10.091002], [4.830338, 10.22355, 7.0], [4.831792, 8.369273, 8.544459], [4.834395, 10.227052, 10.075166], [-1.836509, 6.369997, 13.620135], [-3.98262, 7.607711, 15.735275], [8.89983, 5.129301, 17.47482], [2.455001, 6.364249, 13.624266], [0.308892, 7.608282, 15.733972], [0.310057, 5.129143, 17.474129], [6.753809, 6.360185, 13.626784], [4.604062, 7.607136, 15.737387], [4.604757, 5.129806, 17.475979], [0.31392, 2.658088, 13.630664], [-1.83737, 3.891337, 15.735826], [11.047348, 1.409123, 17.474409], [4.607556, 2.651531, 13.620823], [2.457745, 3.89026, 15.733364], [2.456781, 1.40913, 17.474997], [8.892865, 2.655054, 13.626498], [6.752103, 3.88919, 15.731834], [6.752616, 1.409206, 17.475906], [-3.975294, 10.087206, 13.629997], [0.311228, 0.170568, 15.740169], [6.75184, 8.849127, 17.474283], [0.304978, 10.08793, 13.623168], [4.605719, 0.169373, 15.732927], [-1.83747, 8.848403, 17.474157], [4.600568, 10.086197, 13.639876], [8.897495, 0.170103, 15.737335], [2.457759, 8.848823, 17.474375]]}}, "notes_on_the_results": {"warnings": ["One barrier is too near zero for this method to settle the type of alignment."]}, "run_times": ["HSE06 bands of a free sheet in our DFT code, on 12×12 k-points (3 atoms): 35 s on 16 vCPUs (Intel Xeon).", "HSE06 bands of a free sheet with spin–orbit coupling in our DFT code, on 12×12 k-points (3 atoms): 598 s on 16 vCPUs (Intel Xeon).", "r²SCAN bands of a free sheet with spin–orbit coupling in our DFT code, on 24×24 k-points (3 atoms): 79 s on 16 vCPUs (Intel Xeon).", "single point in r²SCAN+rVV10, in our DFT code, 2 runs (48 to 75 atoms): 17 to 58 s each on 16 vCPUs (AMD EPYC, Intel Xeon).", "single point in r²SCAN+rVV10, in our DFT code (27 atoms): 55 s on 8 vCPUs (Intel Xeon)."]}